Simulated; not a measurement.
{"step": "CH3CH(CH3)OH* → CH3CH(CH3)O* + H*", "face": "W(110)", "about": "Part of a network of reactions for the thermal atomic layer deposition of W on itself. The slab was cut from the crystal at rev-vdW-DF2's lattice (a = 3.172 Å), and is 6.7 Å thick, with its lowest 50% of atoms held. In rev-vdW-DF2's tests of this slab with Cl, CO and an adatom, a finer k-mesh than the energies' moved an energy of adsorption by up to 0.04 eV (2.1%), a wider cell (where the site was the same) by 0.010 eV (0.5%), and more held layers by 0.02 eV (0.8%), where the percentages are of those energies' mean size.", "method": "Plane-wave PAW DFT in our DFT code. rev-vdW-DF2 made the structures and vibrations, from starts that learned potentials proposed, and r²SCAN+rVV10, optB88-vdW and RPBE are single points on those structures. optB88-vdW is close kin to rev-vdW-DF2, so their agreement shows little, and RPBE has no dispersion, so it binds large fragments too weakly. A star marks what is adsorbed. Each fragment is alone in its cell on a clean face, where a film that grows is crowded and rough. Energies are electronic, with no zero-point energy unless they say so. The slab is W64, with its lowest 32 atoms held, in a cell of 1.14 nm² by 25 Å, with a dipole correction. Its k-mesh is 3×3 for structures and 3×3 for energies, which are extrapolated from a Gaussian smearing of 0.2 eV. Each energy had a search for lower electronic states. rev-vdW-DF2's also tested for a magnet, and the other methods have spin only where it found one. Wavenumbers are with the slab held still, so by the reduced mass the stretch of a bond to one of its atoms is too low, by up to about half where that atom is much the lighter. Reactants and products are each at their lowest found, and apart, from runs that aren't among those timed here. Free molecules and solids were relaxed in rev-vdW-DF2 too, in cells and meshes of their own, and each method has one cutoff for them and the slab. Atoms count as bonded within 1.22 times the sum of their covalent radii plus 0.1 Å, and hollows of different stacking aren't told apart.", "search": "The learned potential PET-MAD began 18 scans and 40 guesses with the bonds half made, and refined the lowest, which it also tried at 24 other places. Another learned potential climbed from 32 copies of the lowest tops. DFT tried 3 of the lowest paths, and a lower one may exist. Moves between sites and conformers are taken to be faster than the step. One calculator jumped between all these structures, which is the likely cause of any warning on its trajectory's energy.", "known_errors": ["Against 15 barriers of small molecules on Ru, Rh, Ir and NiAl, derived from measurements (three are those of functionals that match molecular beams, one of them RPBE), the mean absolute error was 0.41 eV (46% of the mean size) in rev-vdW-DF2, 0.50 (55%) in r²SCAN+rVV10, 0.35 (39%) in optB88-vdW and 0.16 (18%) in RPBE. On average rev-vdW-DF2 put the 7 from the gas 0.56 eV (77%) too low, the 5 splittings on the surface 0.29 eV (31%) too low and the 3 recombinations 0.28 eV (22%) too high. In rev-vdW-DF2, 29 differences between them of over 0.2 eV (0.87 on average) were 58% off, and 86% had the right sign. So rev-vdW-DF2 missed our pass mark (0.2 eV and 25%, with differences under 50% off and 85% right in sign). RPBE met it. Trends between faces are barely tested. No measured case had a halogen, a precursor or a large ligand, or was on Mo or a silicide.", "A random 162 steps were searched again on PET-MAD alone, about three times as hard and from another seed. In rev-vdW-DF2 its top was over 0.1 eV lower (about 14% of a typical barrier) in 24, and that much higher in 11. Only 10 of the lower ones were converged saddles that lead to the products, and those were at most 0.5 eV lower.", "As a test of the program alone, VASP made r²SCAN+rVV10 single points on the same structures for 1099 steps of smaller fragments without spin. Its barriers differed from our DFT code's by a mean 0.004 eV (0.6% of their mean size), and by at most 0.03."], "outcome": "The top is a saddle that was converged on DFT's forces, with a negative curvature along its mode. DFT relaxations from its two sides gave the structures before and after it. Those could stop at 0.05 eV/Å, so either may be a shelf and no true minimum.", "top_above_the_reactants_eV": {"rev-vdW-DF2": 0.29, "r²SCAN+rVV10": 0.27, "optB88-vdW": 0.33, "RPBE": 0.45, "range": "0.18 eV, 54% of their mean size (0.06 eV without RPBE)"}, "top_above_the_free_molecule_eV": {"rev-vdW-DF2": -0.75, "r²SCAN+rVV10": -0.94, "optB88-vdW": -0.76, "RPBE": 0.2, "range": "1.14 eV, 172% of their mean size (0.19 eV without RPBE)", "signs": "differ, but only by RPBE's"}, "reaction_energy_eV": {"rev-vdW-DF2": -1.53, "r²SCAN+rVV10": -1.74, "optB88-vdW": -1.51, "RPBE": -1.19, "range": "0.55 eV, 37% of their mean size (0.23 eV without RPBE)", "signs": "agree"}, "rates": {"about": "By transition-state theory, at kT/h over the highest in free energy of the top and the two sides, with no tunnelling, diffusion or count of equivalent paths. Where two fragments meet, a constant is per site, and is to be multiplied by both coverages. The adsorbate's atoms vibrate harmonically on a rigid slab, with imaginary modes and those under 50 cm⁻¹ raised to that, which understates the entropy of what is loosely bound.", "°C": [200, 300, 400], "forward": {"rev-vdW-DF2_zero_point_change_to_the_top_eV": -0.17, "rev-vdW-DF2_prefactor_over_the_top_at_300_°C_per_s": "3.0e+12", "log10_rate_constant_per_s": {"rev-vdW-DF2": [11.2, 11.5, 11.6], "r²SCAN+rVV10": [11.4, 11.6, 11.8], "optB88-vdW": [10.7, 11.1, 11.3], "RPBE": [9.4, 10.0, 10.4], "range": [2.0, 1.6, 1.4], "range_without_RPBE": [0.7, 0.5, 0.5]}}, "backward": {"rev-vdW-DF2_zero_point_change_to_the_top_eV": -0.05, "rev-vdW-DF2_prefactor_over_the_top_at_300_°C_per_s": "1.8e+13", "log10_rate_constant_per_s": {"rev-vdW-DF2": [-5.5, -2.2, 0.1], "r²SCAN+rVV10": [-7.6, -3.9, -1.3], "optB88-vdW": [-5.9, -2.5, -0.1], "RPBE": [-3.8, -0.7, 1.4], "range": [3.8, 3.2, 2.7], "range_without_RPBE": [2.1, 1.7, 1.4]}}, "from_the_gas": {"about": "Of an ideal gas that is trapped at every collision, and then either leaves or takes this step, on 15 sites a nm².", "collisions_per_site_and_s_at_10_Pa": [10000.0, 9500.0, 8700.0], "log10_chance_per_collision": {"rev-vdW-DF2": [0.0, 0.0, 0.0], "r²SCAN+rVV10": [0.0, 0.0, 0.0], "optB88-vdW": [0.0, 0.0, 0.0], "RPBE": [-5.0, -4.8, -4.5], "range": [5.0, 4.8, 4.5], "range_without_RPBE": [0.0, 0.0, 0.0]}}}, "in_rev-vdW-DF2": {"apart": {"CH3CH(CH3)OH*": "O to 1 W", "CH3CH(CH3)O*": "O to 3 W", "H*": "H to 3 W"}, "along_the_path": {"before": {"eV_against_the_top_on_the_structures_mesh": -0.25, "parting_O11–H12_Å": 0.99, "bonded": "O to 2 W"}, "top": {"eV_against_the_top_on_the_structures_mesh": 0.0, "parting_O11–H12_Å": 1.2, "bonded": "O to 2 W"}, "after": {"eV_against_the_top_on_the_structures_mesh": -1.57, "parting_O11–H12_Å": 2.72, "bonded": "O to 2 W; H to 2 W"}}, "at_the_top": {"bonds_to_the_slab_Å": {"O11–W(s)": [2.26, 2.27]}, "own_bonds_Å": {"C1–C5": 1.51, "C5–C7": 1.51, "C5–O11": 1.49, "O11–H12": 1.2}, "bader_charge_e": -0.34, "bader_charges_e": {"C1": 0.03, "C5": 0.38, "C7": 0.02, "O11": -1.09}, "work_function_eV": {"clean": 5.02, "with_it": 4.23}, "d_band_centre_of_the_bonded_atoms_when_clean_eV": 0.0, "largest_move_of_a_slab_atom_Å": 0.08, "wavenumbers_cm-1": "1235i 45 54 67 160 185 207 232 278 387 451 507 698 749 871 909 921 1067 1128 1148 1226 1318 1327 1355 1370 1425 1425 1438 1448 2908 2934 2941 3006 3010 3014 3020", "structure_Å": "C1 0.00 0.00 3.88; H2 0.00 1.09 4.04; H3 0.04 -0.49 4.86; H4 0.91 -0.27 3.32; C5 -1.24 -0.44 3.14; H6 -1.21 -1.52 2.93; C7 -2.55 -0.06 3.82; H8 -3.41 -0.38 3.21; H9 -2.61 1.02 3.98; H10 -2.61 -0.57 4.79; O11 -1.21 0.19 1.79; H12 -1.75 1.23 1.56; W(s) 0.20 -0.17 0.06; W(s) -2.60 -0.15 0.01"}}, "notes": ["No barrier was sought between the gas and its adsorbed state."], "run_times": ["a search for a fragment's poses with the learned potential PET-MAD (76 atoms): 701 s on 16 vCPUs (Intel Xeon).", "a search for a step's saddles with the learned potential PET-MAD (76 atoms): 486 s on 16 vCPUs (Intel Xeon).", "rev-vdW-DF2 search for a saddle and its ends in our DFT code, with the learned potential PET-MAD choosing the steps (76 atoms): 1,129 s on 16 vCPUs (AMD EPYC).", "rev-vdW-DF2 relaxation of a slab in our DFT code (64 atoms): 78 s on 16 vCPUs (Intel Xeon).", "rev-vdW-DF2 single point on a slab in our DFT code, with a search for lower electronic states, 3 runs (64 to 76 atoms): 122 to 1,394 s each on 16 vCPUs (AMD EPYC, Intel Xeon).", "r²SCAN+rVV10 single point on a slab in our DFT code, with a search for lower electronic states, 2 runs (64 to 76 atoms): 151 to 174 s each on 16 vCPUs (AMD EPYC).", "optB88-vdW single point on a slab in our DFT code, with a search for lower electronic states, 2 runs (64 to 76 atoms): 45 to 190 s each on 16 vCPUs (AMD EPYC, Intel Xeon).", "RPBE single point on a slab in our DFT code, with a search for lower electronic states, 2 runs (64 to 76 atoms): 29 to 51 s each on 16 vCPUs (AMD EPYC).", "searches for saddles and their ends with a learned potential, and not DFT (76 atoms): 18 s on one shared H100.", "rev-vdW-DF2 force constants of an adsorbate by finite differences in our DFT code, 2 runs (76 atoms): 1,867 to 2,366 s each on 16 vCPUs (AMD EPYC, Intel Xeon)."]}